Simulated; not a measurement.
{"formula": "YAu3", "space_group": "Fm-3m", "property": "optical response and colour of a metal", "method": {"name": "r²SCAN", "program": "dft", "known_error": "In our tests on 21 metals, its reflectance near 633 nm missed the measured one by 4 percentage points in the median, but by 19 to 28 in copper, TiN and AuAl₂, and in an earlier test by 38 in VN."}, "notes": ["The spectrum is that of independent particles, without local fields or spin–orbit coupling. The free electrons' damping isn't calculated, but taken as 0.1 eV. The transitions between bands are smeared by 0.1 eV, and their lifetimes, which would smooth peaks and dips, are left out.", "A reflectance is a flat surface's at normal incidence, and the colour is that of its mirror reflection in daylight. They and ε are means over polarisations. The film is free-standing and has that mean ε, and the sunlight is AM1.5G. The sphere is far smaller than the wavelength, and a value for a range is a mean over photon energy. The dip is the lowest clear local minimum from 390 to 750 nm, and its place is only rough.", "r²SCAN puts the filled d bands of Au too high, so any transitions from them begin too low, in a true metal by some tenths of an eV.", "The lowest plasmon is taken as the first energy at which ε₁ rises through zero with an ε₂ under 2, or under 5 if that zero is sharp. The strongest peak of energy loss can lie far higher."], "structure": {"cell": {"a": 6.847}, "sites": [["Y", "4a", 0, 0, 0], ["Au", "4b", 0.5, 0.5, 0.5], ["Au", "8c", 0.25, 0.25, 0.25]], "relaxed_in": "r²SCAN", "starting_structure": "a guess, made by putting other elements into another crystal's structure, and relaxing or resizing it with learned potentials"}, "values": {"unscreened_plasma_energy_of_free_electrons_eV": 6.44, "lowest_plasmon_eV": 2.93, "interband_onset_eV": null, "width_of_clear_window_above_plasmon_eV": 0.0, "reflectance_percent": {"450 nm": 47, "550 nm": 78, "633 nm": 85, "650 nm": 85}, "permittivity_at_633_nm": {"ε1": -16, "ε2": 5.9}, "dip_in_reflectance": {"wavelength_nm": 410, "reflectance_percent": 16}, "interband_ε2": {"0.5 eV": 52, "0.75 eV": 69, "1 eV": 44, "1.25 eV": 36, "1.5 eV": 15, "2 eV": 5.0, "3 eV": 2.7, "5 eV": 6.5}, "plasmonic_quality_−ε1/ε2_at_633_nm": 2.6, "colour_CIELAB": {"L*": 91, "a*": -6, "b*": 27, "C*": 28}, "sunlight_absorbed_by_an_opaque_piece_percent": 24, "daylight_through_a_10_nm_film_percent": 52, "absorption_of_a_small_sphere_in_water_um2_per_um3": {"400 to 700 nm": 39, "700 to 1350 nm": 2.1}, "mean_interband_ε2_from_800_to_2500_nm": 45}, "ground_state": {"method": "r²SCAN", "program": "dft", "energy_above_hull_meV_per_atom": 55, "magnetic_order": "none"}, "notes_on_the_results": {"notes": ["With the transitions between bands, the lowest plasmon lies at 2.93 eV, where the mean ε₁ rises through zero and ε₂, with the free electrons' part, is 2.8. With such a loss a zero counts only if its width is under a fifth of its energy, and this one's width is 0.41 eV.", "Up to 8 eV, the mean ε₂ of the transitions between bands has local peaks of 69 at 0.7 eV, 9.1 at 3.7 eV, 8.8 at 5.6 eV and 5.0 at 7.6 eV. It is already over 1 at 0.3 eV, the lowest energy that is looked at, so no onset is given. It is over 1 at the plasmon, so no clear window, in which it would stay under 1, opens there.", "Between 0.5 and 5 eV, a small sphere of it in water absorbs with its most prominent peak at 2.68 eV, where its cross-section for each volume is 96 μm² per μm³ and ε is −3.2 + 3.0i. The sphere's plasmon needs ε₁ near −3.5 and a small ε₂.", "The remaining notes are on the crystal's structure and ground state.", "The crystal lies 55 meV per atom above another structure of this formula, one from the Materials Project in space group Pmmn."]}, "run_times": {"this_property": ["r²SCAN single point with independent-particle optics (4 atoms, 9×9×9 k-mesh, 65 bands, k·p interpolation between the k-points): 12 s on 4 vCPUs (AMD EPYC)."]}}